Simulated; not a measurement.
{"formula": "C12H10Cl2CsN2O4", "space_group": "P-1", "property": "point defect", "of": {"defect": "O vacancy", "site": ["O", "2i", 0.1841, 0.3475, 0.8607]}, "method": {"name": "r²SCAN+rVV10 supercell at one k-point, searched from several starting structures in PBEsol, corrected for its size, and set against HSE06's band edges", "program": "VASP 6.6.1, with our DFT code for the band edges and the permittivity, and pydefect 0.10.1 for the correction", "known_error": "Seven anion vacancies' levels were 0.6 eV from measured ones on average; formation energies were 0.5 eV off for Schottky and Frenkel pairs, nearly all in halides, and a like calculation of neutral oxygen vacancies was 0.8 eV off."}, "caution": "Some of these results are doubtful; see the notes after them.", "values": {"stable_charges": null, "transition_levels": null, "formation_energy_with_fermi_level_at_valence_band_top_eV": null, "formation_energy_with_fermi_level_in_mid_gap_eV": null}, "structure": {"cell": {"a": 5.947, "b": 10.595, "c": 12.365, "alpha": 108.86, "beta": 92.58, "gamma": 90.78}, "sites": [["Cs", "2i", 0.252, 0.4687, 0.1254], ["C", "2i", 0.2289, 0.0425, 0.9828], ["C", "2i", 0.21, 0.6124, 0.4448], ["C", "2i", 0.2315, 0.9269, 0.879], ["C", "2i", 0.2453, 0.014, 0.0899], ["C", "2i", 0.2417, 0.7995, 0.8825], ["C", "2i", 0.2551, 0.1266, 0.1902], ["C", "2i", 0.2566, 0.8848, 0.0939], ["C", "2i", 0.2579, 0.1625, 0.5456], ["C", "2i", 0.2572, 0.7701, 0.9903], ["C", "2i", 0.2702, 0.8605, 0.1998], ["C", "2i", 0.3885, 0.7226, 0.4922], ["C", "2i", 0.4221, 0.2792, 0.5841], ["O", "2i", 0.1841, 0.3475, 0.8607], ["O", "2i", 0.2158, 0.159, 0.9807], ["O", "2i", 0.275, 0.6546, -0.0076], ["O", "2i", 0.4001, 0.3721, 0.6725], ["N", "2i", 0.2614, 0.2211, 0.2703], ["N", "2i", 0.2791, 0.8421, 0.2872], ["H", "2i", 0.088, 0.6164, 0.5091], ["H", "2i", 0.1178, 0.624, 0.3703], ["H", "2i", 0.1207, 0.1752, 0.6034], ["H", "2i", 0.1917, 0.1493, 0.4585], ["H", "2i", 0.2015, 0.2588, 0.8657], ["H", "2i", 0.2504, 0.3475, 0.7899], ["H", "2i", 0.2836, 0.5138, 0.4195], ["H", "2i", 0.3147, 0.8211, 0.5125], ["H", "2i", 0.3474, 0.0718, 0.5418], ["H", "2i", 0.4664, 0.7203, 0.5736], ["Cl", "2i", 0.2265, 0.9627, 0.7536], ["Cl", "2i", 0.2422, 0.6634, 0.7618]], "relaxed_in": "r²SCAN+rVV10", "starting_structure": "a measured one from the Crystallography Open Database"}, "ground_state": {"method": "r²SCAN+rVV10", "program": "our DFT code", "energy_above_hull_meV_per_atom": 339, "magnetic_order": "none"}, "notes_on_the_results": {"notes": ["Charges from +2 to −2 were calculated, in a supercell of 124 atoms whose images lie 11.9 Å apart. There, at one mean-value k-point, away from Γ, VASP relaxed 15 defect structures with PBEsol, and then, with r²SCAN+rVV10, the best at each charge that the defect held. A relaxation stops, often at its first step in the second functional, once it is predicted to gain under 4 meV more in the first or 8 meV in the second, and that gain is counted. One that runs out of steps may have up to 50 meV left. The size correction (after Kumagai and Oba) uses a static permittivity of 3.8 to 6.5 by axis, from our DFT code's perturbation theory with r²SCAN. That functional gives this crystal a direct gap of only 0.53 eV, so the permittivity is a rough one, from a coarse k-mesh that avoids the points of high symmetry. Of two sites it is on the one that is lowest at a charge of 0, by 0.78 eV in PBEsol. Its other charges were started only there, and on another site its levels may differ. Of the four sites that O has, only three were calculated.", "The band edges are HSE06's, by our DFT code, 0.8 eV apart. Aligned by the mean electrostatic potential, HSE06's valence-band top lies 0.08 eV below r²SCAN+rVV10's, and its conduction-band bottom 0.17 eV above r²SCAN+rVV10's, whose gap is 0.52 eV with the supercell's settings. Unless it is said below, a deep level stays put while those edges move, so its depth changes by that edge's shift.", "The defect's levels aren't settled, since at a charge of +2 and +1 a run didn't finish or didn't settle.", "The study goes on without counting those runs of the defect, so none of the numbers below is settled. That leaves no calculated state at a charge of +2 and +1, though one there may be stable. It may lie far lower, so any formation energy below may be far too high, and any charge beyond those that were calculated is a guess. The states that are counted give no level in the gap.", "At a charge of 0, its 2 nearest H (at first 0.97 Å away) move about 0.45 Å inwards, and two H have formed a bond of 0.75 Å.", "Formation energy, not settled: 1.21 eV with the Fermi level in mid-gap (1.21 eV at the valence-band top and 1.21 eV at the conduction-band bottom), with a chemical potential, counted from the element at 0 K, of −2.08 eV for O, in equilibrium with elemental C, solid CO₂ from the Materials Project, solid H₂O from the Materials Project and solid NH₄HCO₃ from the Materials Project. By these energies the crystal can't form from Cl₂, H₂, N₂ and O₂ at 1000 K and 1 bar (−1.20 eV for Cl, −0.71 eV for H, −1.03 eV for N and −1.10 eV for O), so, of the growths that its competing phases allow, the one that needs the least of those gases is taken, whether or not it is the best. These energies put the crystal 339 meV per atom above its competing phases of other formulas, so it is taken as level with them, which narrows the chemical potentials' range or fixes them.", "At a charge of +2 and +1 at least one starting structure didn't settle, or rearranged the whole cell, and is left out. It didn't settle on every site, so a lower one may have been missed.", "The remaining notes are on the crystal's structure and ground state.", "At its size, the gap in r²SCAN+rVV10 is typically 20 to 40% too narrow, by our tests, and can be under half the real one."]}, "run_times": {"this_property": ["Our DFT code, r²SCAN single point, 2 runs (62 atoms): 10 s (16 k-points) and 26 s (60 k-points) on 16 vCPUs (AMD EPYC).", "Our DFT code, r²SCAN single point with band energies, 2 runs (62 atoms, 36 k-points): 38 s (bands at 58 k-points) and 1.7 min (bands at 112 k-points) on 16 vCPUs.", "Our DFT code, HSE06 single point with band energies (62 atoms, 12 k-points, bands at 3 k-points): 3.9 min on 32 vCPUs (Intel Xeon).", "Our DFT code, r²SCAN single point with band energies (62 atoms, 30 k-points, bands at 4 k-points): 26 s on 16 vCPUs (Intel Xeon).", "Our DFT code, r²SCAN DFPT permittivity and Born charges with their ground state (62 atoms, 12 k-points): 6.7 min on 16 vCPUs (AMD EPYC).", "Our DFT code, r²SCAN DFPT Γ-point phonons with their ground state (62 atoms, 12 k-points): 5.0 min on 16 vCPUs (Intel Xeon).", "pydefect, finite-size charge corrections, 8 runs: 2 to 3 s each on 4 vCPUs (AMD EPYC), summing to 19 s.", "Its runs, timed or not, include those on the perfect crystal, and any on an element, but not those behind its hull of competing phases."]}}